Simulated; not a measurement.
{"formula": "CaMgCu", "space_group": "Cmcm", "property": "plasma frequency and Fermi velocity", "method": {"name": "r²SCAN", "program": "The DFT code and BoltzTraP2 26.3.1", "known_error": "In our tests on 28 metals, its plasma frequencies missed the measured ones by 13% in the median and were mostly too high, most of all in the magnets Fe and FeSn, at 1.7 and 2.6 times the measured."}, "notes": ["BoltzTraP2 interpolated the bands from 4404 irreducible k-points. The sums over the Fermi surface are at 300 K, without spin–orbit coupling. The plasma frequency is Drude's, unscreened. All electrons are taken to have one mean free path λ, which isn't calculated. Correlations that make electrons heavier are left out."], "values": {"plasma_frequency_eV": 5.44, "rms_fermi_velocity_1e5_m_per_s": 7.2, "resistivity_times_mean_free_path_1e-16_ohm_m2": 12.7, "lowest_plasma_frequency_eV": 4.58, "highest_plasma_frequency_eV": 6.53, "resistivity_times_mean_free_path_along_best_axis_1e-16_ohm_m2": 9.76, "resistivity_times_mean_free_path_along_worst_axis_1e-16_ohm_m2": 15.8}, "structure": {"cell": {"a": 4.314, "b": 10.667, "c": 5.943}, "sites": [["Ca", "4c", 0, 0.2933, 0.25], ["Mg", "4a", 0, 0, 0], ["Cu", "4c", 0, 0.5797, 0.25]], "relaxed_in": "r²SCAN", "starting_structure": "a calculated one from the Alexandria database"}, "ground_state": {"method": "r²SCAN", "program": "dft", "energy_above_hull_meV_per_atom": 32, "magnetic_order": "none"}, "notes_on_the_results": {"notes": ["The plasma frequency is 6.53 eV along a, 5.02 along c and 4.58 along b, with a root mean square of 5.44. On their own k-mesh, these sums have 0.50 states per eV and atom at the Fermi level.", "The resistivity times λ is 9.76 × 10⁻¹⁶ Ω m² along a, 14.1 along c and 15.8 along b, with a harmonic mean of 12.7.", "The remaining notes are on the crystal's structure and ground state.", "Another structure of this formula, one from Alexandria in space group Pnma, lies 15 meV per atom below the crystal."]}, "run_times": {"this_property": ["r²SCAN single point with band energies (6 atoms, 320 k-points, bands at 120 k-points): 22 s on 4 vCPUs (Intel Xeon).", "r²SCAN single point with band energies, 10 runs (6 atoms, 320 k-points): from 6 s (bands at 268 k-points) to 42 s (bands at 1,468 k-points) on 16 vCPUs, summing to 2.8 min.", "BoltzTraP2, band interpolation and Boltzmann transport, 4 runs (6 atoms): from 9 s (5 bands, 120 irreducible k-points) to 25 s (6 bands, 1,717 irreducible k-points) on 4 vCPUs (AMD EPYC), summing to 58 s.", "BoltzTraP2, band interpolation and Boltzmann transport (6 atoms, 6 bands, 4,404 irreducible k-points): 78 s on 32 vCPUs (AMD EPYC).", "Together these used 92 vCPU-minutes."]}}